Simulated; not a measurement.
{"formula": "Mg2TiO4", "space_group": "P4_122", "property": "surface energy and band edges", "of": {"face": "(0 0 1)", "termination": "half a plane of Mg, with O at 0.91 Å beneath it as cut"}, "method": {"name": "r²SCAN on a slab, with HSE06 for the band edges that are marked so", "program": "dft", "known_error": "In our tests on ten faces, ionisation energies were on average 0.4 eV off in HSE06 and 0.8 in r²SCAN, and up to 1.1 and 1.7 too low (MgO), and seven faces' affinities 0.3 and 0.4 eV off on average, and up to 0.9 and 1.2; the surface energy is untested."}, "notes": ["The band edges are the crystal's own, and leave out the face's states in the gap.", "The cut leaves half of one plane on each side, and a face that ends in a whole plane can have very different values.", "The cut breaks 11.2 Mg–O (1.98 to 2.09 Å) and 5.6 Ti–O (1.97 Å) bonds per nm², for the two new faces together.", "The slab is bare and stoichiometric. A learned potential (PET-OMat) chose its cut and starting positions, from which r²SCAN relaxed it, with its middle held. A reconstruction may have been missed.", "The remaining notes are on the crystal's structure and ground state.", "In a wide-gap oxide of Ti, V, Nb, Ta, Mo or W, the gap in r²SCAN is typically 0 to 15% below the measured edge of absorption, by our tests."], "caution": "Some of these results are doubtful; see the notes after them.", "structure": {"cell": {"a": 5.978, "c": 8.395}, "sites": [["Mg", "4a", 0, 0.2484, 0], ["Mg", "4c", 0.2521, 0.2521, 0.375], ["Ti", "4b", 0.5, 0.2365, 0], ["O", "8d", 0.0265, 0.2627, 0.7523], ["O", "8d", 0.2607, 0.4831, 0.9834]], "relaxed_in": "r²SCAN", "starting_structure": "a calculated one from the Materials Cloud three-dimensional crystals database, as copied in the data set Massive Atomic Diversity", "slab": {"atoms": 168, "thickness_A": 25.2, "surface_cell": {"a": 8.45, "b": 8.45, "gamma": 90.0}}}, "values": {"surface_energy_J_per_m2": 1.26, "ionisation_energy_eV": 6.53, "electron_affinity_eV": 2.56, "ionisation_energy_hse06_eV": 7.27, "electron_affinity_hse06_eV": 2.03, "gap_at_face_eV": 3.58, "filled_surface_states_above_valence_top_eV": 0.39, "tensile_surface_stress_averaged_over_directions_N_per_m": 0.6, "outer_atoms_move_out_from_slab_middle_A": {"Mg": -0.76}}, "ground_state": {"method": "r²SCAN", "program": "dft", "energy_above_hull_meV_per_atom": 5, "magnetic_order": "none"}, "notes_on_the_results": {"notes": ["Relaxing forms new Mg–O bonds of 2.17 Å in place of severed ones.", "It moves Mg atoms by up to 1.3 Å, so the values are of a face that has rearranged, and may no longer end as it was cut.", "Another cut of this face gives 1.2 J/m², as the mean of its two sides."]}, "run_times": {"this_property": ["The learned potential PET-OMat, first guess at the structure, which DFT may not use (28 atoms): 8 s on 4 vCPUs (Intel Xeon).", "The learned potential PET-OMat, screening and relaxations of candidate slabs, 4 runs: from 2.4 min (at most 128 atoms, 1 face) to 13 min (at most 128 atoms, 9 faces) on 16 vCPUs (AMD EPYC), summing to 23 min.", "r²SCAN single point, 19 runs: from 21 s (56 atoms, 6 k-points, cell with vacuum) to 14 min (168 atoms, 8 k-points, cell with vacuum) on 16 vCPUs, summing to 49 min.", "r²SCAN single point, 3 runs: from 10 s (28 atoms, 54 k-points) to 24 s (56 atoms, 3×3×3 k-mesh) on 4 vCPUs (AMD EPYC), summing to 48 s.", "r²SCAN relaxation in a fixed cell, 10 runs (cell with vacuum): from 81 s (56 atoms, 6 k-points, 4 steps) to 42 min (168 atoms, 6 k-points, 8 steps) on 16 vCPUs (AMD EPYC), summing to 94 min.", "r²SCAN single point with band energies, 5 runs (cell with vacuum): from 5.6 min (84 atoms, 12 k-points, bands at 29 k-points) to 49 min (168 atoms, 9 k-points, bands at 16 k-points) on 16 vCPUs (AMD EPYC), summing to 1.8 h.", "r²SCAN single point with band energies (28 atoms, 32 k-points, bands at 1 k-point): 9 s on 4 vCPUs (AMD EPYC).", "HSE06 single point, 4 runs: from 30 s (28 atoms, 32 k-points) to 47 min (84 atoms, 4 k-points, cell with vacuum) on 16 vCPUs (AMD EPYC), summing to 72 min.", "HSE06 single point, 2 runs (112 atoms, cell with vacuum): 22 min (4 k-points) and 48 min (6 k-points) on 32 vCPUs (AMD EPYC).", "Together these used 130 vCPU-hours.", "These runs were for 5 cuts of its faces together."]}}